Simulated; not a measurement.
{"guest": "F", "face": "TiN(100)", "about": "F on the face and between the atoms under it. That bears on whether it gathers at the face of a growing film of TiN, or is buried in it.", "coverage": "4 F atoms in the cell, or 5.6 on each nm². One goes under the face while the others stay on their sites.", "method": "Plane-wave PAW DFT in VASP 6.6.1, with its usual datasets at 450 eV. rev-vdW-DF2 made the structures, from the proposals of the learned potential PET-MAD. RPBE, BEEF-vdW and r²SCAN+rVV10 are single points on those, with all lengths scaled to each one's own lattice. The face is an ideal one, in a small cell with no other defect, and energies are electronic unless they say otherwise. The slab is Ti48N48, 10.6 Å thick with its lowest 32 atoms held, in a cell of 0.72 nm² by 24.1 Å. Its k-mesh is 3×3 for structures and 4×4 shifted for energies, which are extrapolated from a Gaussian smearing of 0.2 eV, and have a dipole correction. The slab's runs have no spin, and each state was tested for a magnet from one start in rev-vdW-DF2. Against rev-vdW-DF2's, lengths are +1.1% in RPBE, +0.6% in BEEF-vdW, +0.0% in r²SCAN+rVV10. A depth is measured from the surface that a ball of radius 4 Å traces as it rolls over the film's nuclei. An atom is on the face where that is negative, shallow down to 2.15 Å, and deep from there to 4.3 Å.", "search": "PET-MAD relaxed 64 layers on the lone atom's sites, and DFT 1 of them. The layer is the lowest whose atoms all stay apart and on the face. The atom that goes under is PET-MAD's most weakly bound, among those whose removal moves no other by over 0.9 Å, if there are any. PET-MAD relaxed 181 starts of that atom, on the face and under it, and found 10 minima that leave the other atoms on their sites. DFT relaxed the lowest few of each zone. A zone's state is the lowest that ended there. Any structure in which whole planes of the film had slid was set aside, even if lower, since these values are for the unfaulted film. PET-MAD then tried 96 bands between near minima, and 48 pushes of the atom. A top is the highest saddle that DFT converged on the lowest route that was found between two states, and was followed down on both sides. A route may begin at any site on the face whose depth is less than −0.8 Å, since moves along the face are taken to be easier. A lower state or route may exist, and a hop this near the face needn't have the bulk's barrier.", "known_errors": ["Our check against measurements, mostly quoted ones, had only lone atoms in pure metals, with no halogen and only two on a lattice site. It added the interstitials' zero-point energies. For the deepest H's energy against the enthalpy of solution in the bulk, in 14 cases (H), rev-vdW-DF2 was off by a mean 0.11 eV (24% of their mean size), and by 21% in the changes between them, which met our mark. The first figure is 42% in RPBE, 52% in BEEF-vdW and 23% in r²SCAN+rVV10. For the face's state against the deepest, beside the enthalpy of segregation, in 15 cases (C, S, Si and H), rev-vdW-DF2 was off by a mean 0.29 eV (23% of their mean size), and by 56% in the changes between them, which missed our mark. The first figure is 25% in RPBE, 25% in BEEF-vdW and 30% in r²SCAN+rVV10. Those on a lattice site were off by 0.70 eV (50%) and 0.75 eV (79%), against measurements that we had marked beforehand as weak.", "For the barriers against measured ones, most of which are of diffusion in the bulk and were set beside the inner hop's, in 15 cases (C, H, N and O), rev-vdW-DF2 was off by a mean 0.24 eV (18% of their mean size), and by 34% in the changes between them, which missed our mark. The first figure is 17% in RPBE, 19% in BEEF-vdW and 19% in r²SCAN+rVV10.", "In random samples, the differences between a case's states and tops moved by a mean 0.01 eV (1% of their mean size) and at most 0.10 eV, in 174 cases, with two more k-points each way in rev-vdW-DF2. Lone atoms' formation energies then moved by a mean 0.01 eV (1% of their mean size) and at most 0.14 eV, in 171 cases. The Bader charges' grid wasn't tested.", "Our DFT code, a second code with its own datasets, differed on the energies between states and tops by a mean 0.02 eV (1% of their mean size) and at most 0.14 eV, in 122 cases, and in r²SCAN+rVV10 by a mean 0.02 eV (1% of their mean size) and at most 0.15 eV, in 122 cases. It didn't repeat the formation energies.", "On lattice sites, a larger slab moved those differences in rev-vdW-DF2 by a mean 0.11 eV (13% of their mean size) and at most 0.53 eV, in 18 cases, and the formation energies by a mean 0.09 eV (5% of their mean size) and at most 0.59 eV, in 20 cases.", "Between the atoms, a larger slab moved those differences in rev-vdW-DF2 by a mean 0.08 eV (4% of their mean size) and at most 0.37 eV, in 9 cases, and the formation energies by a mean 0.05 eV (4% of their mean size) and at most 0.20 eV, in 9 cases.", "With three times the starts, on the same potential, 1 of 119 states and 1 of 15 tops were new or over 0.05 eV lower."], "states": {"on the face": {"mean_formation_energy_eV": {"from": "HF less ½ H2, in the gas", "rev-vdW-DF2": -1.46, "RPBE": -1.26, "BEEF-vdW": -1.46, "r²SCAN+rVV10": -1.72, "range": "0.46 eV, 31% of their mean size", "signs": "agree"}, "in_rev-vdW-DF2": {"depth_Å": -1.8, "height_over_the_clean_face's_outermost_atoms_Å": 1.97, "nearest_neighbours_Å": {"Ti": [1.8]}, "nearest_other_guest_Å": 4.23, "bader_charge_e": -0.6, "largest_move_of_a_film_atom_Å": 0.34, "strain_energy_of_the_film_without_its_guests_on_the_structures_mesh_eV": 3.25, "wavenumbers_cm-1": "111 137 562", "it_and_its_neighbours_Å": "F 0.00 0.00 1.97; Ti 0.00 0.00 0.17; F -4.23 0.00 1.97; F -4.23 -4.23 1.97; F 0.00 4.23 1.97"}}, "shallow": "No minimum was found that leaves the other atoms on their sites. DFT's starts there ended 3 with one of the film's atoms moved by over 1.5 Å. The lowest structure at that depth, with one of the film's atoms moved by over 1.5 Å, lies +3.67 eV from the state on the face, in rev-vdW-DF2 on the structures' mesh.", "deep": {"energy_over_that_on_the_face_eV": {"rev-vdW-DF2": 6.05, "RPBE": 6.02, "BEEF-vdW": 5.97, "r²SCAN+rVV10": 6.13, "range": "0.16 eV, 3% of their mean size", "signs": "agree"}, "in_rev-vdW-DF2": {"depth_Å": 2.87, "height_over_the_clean_face's_outermost_atoms_Å": -3.09, "nearest_neighbours_Å": {"Ti": [1.96, 1.98, 1.98, 2.05], "N": [2.1, 2.15, 2.15, 2.17]}, "nearest_other_guest_Å": 6.23, "bader_charge_e": -0.75, "largest_move_of_a_film_atom_Å": 0.5, "strain_energy_of_the_film_without_its_guests_on_the_structures_mesh_eV": 5.5, "wavenumbers_cm-1": "496 537 600", "it_and_its_neighbours_Å": "F 0.00 0.00 -3.09; Ti 1.01 1.01 -4.42; Ti -1.29 0.99 -1.95; Ti 0.99 -1.29 -1.95; Ti -1.18 -1.18 -4.28; N 1.12 1.12 -1.71; N -1.31 1.06 -4.42; N 1.06 -1.31 -4.43; N -1.27 -1.27 -1.87; F -3.25 0.97 2.14; F -3.30 -3.30 2.09; F 0.97 -3.25 2.14"}}}, "barriers": {"rates": "By transition-state theory for one atom, at kT/h over the highest in free energy of the top and the two states, with no tunnelling or count of equivalent paths. Only that atom vibrates, harmonically and as in rev-vdW-DF2, with modes under 50 cm⁻¹ raised to that. At a top it has the two modes across its own motion.", "°C": [200, 300, 400], "from the face to the deep state": {"route": "PET-MAD's route has 5 saddles, of which DFT tried the highest 1. DFT tried the tops of 3 routes.", "inward": {"barrier_eV": {"rev-vdW-DF2": 7.7, "RPBE": 7.52, "BEEF-vdW": 7.54, "r²SCAN+rVV10": 7.99, "range": "0.47 eV, 6% of their mean size"}, "rev-vdW-DF2_zero_point_change_to_the_top_eV": 0.02, "rev-vdW-DF2_prefactor_at_300_°C_per_s": "1.1e+12", "log10_rate_constant_per_s": {"rev-vdW-DF2": [-70.2, -55.9, -45.8], "RPBE": [-68.2, -54.2, -44.4], "BEEF-vdW": [-68.5, -54.5, -44.6], "r²SCAN+rVV10": [-73.2, -58.4, -47.9], "range": [5.0, 4.2, 3.5]}}, "outward": {"no_single_barrier_or_rate": "In rev-vdW-DF2 on the structures' mesh, the route passes a minimum 0.29 eV under this state, at a depth of 2.6 Å, from which it has to climb 1.92 eV. That minimum would hold the atom, and the top's height wouldn't give the time that this way takes.", "top_over_this_state_eV": {"rev-vdW-DF2": 1.65, "RPBE": 1.49, "BEEF-vdW": 1.57, "r²SCAN+rVV10": 1.86, "range": "0.37 eV, 23% of their mean size"}}, "top_in_rev-vdW-DF2": {"depth_Å": 1.14, "height_over_the_clean_face's_outermost_atoms_Å": -1.2, "nearest_neighbours_Å": {"Ti": [1.93, 1.99, 2.04, 2.13], "N": [2.08, 2.19, 2.25, 2.28]}, "nearest_other_guest_Å": 3.71, "bader_charge_e": -0.77, "largest_move_of_a_film_atom_Å": 1.13, "strain_energy_of_the_film_without_its_guests_on_the_structures_mesh_eV": 7.73, "wavenumbers_cm-1": "531 607", "it_and_its_neighbours_Å": "F 0.00 0.00 -1.20; Ti 0.82 -1.39 -2.25; Ti -1.50 0.90 -2.15; Ti 0.82 0.92 0.42; N 1.39 1.53 -1.45; Ti -1.36 -1.26 -0.15; N -1.44 -1.34 -2.17; N -1.46 0.99 0.19; N 0.90 -1.42 0.34; F -3.49 -3.39 2.05; F -3.47 0.93 2.23; F 0.95 1.09 2.22"}, "minima_on_its_two_sides_in_rev-vdW-DF2": {"outer": {"is": "with one of the film's atoms moved by over 1.5 Å", "depth_Å": 0.27, "eV_against_the_top_on_the_structures_mesh": -3.81}, "inner": {"is": "with one of the film's atoms moved by over 1.5 Å", "depth_Å": 2.59, "eV_against_the_top_on_the_structures_mesh": -1.92}}}}, "doubts": ["Some of these results are doubtful; see the notes after them."], "notes_on_the_results": {"doubts": ["The deep state isn't the lowest that was found. A structure with one of the film's atoms moved by over 1.5 Å lies 1.28 eV lower, in rev-vdW-DF2 on the structures' mesh, and such structures weren't sought for themselves.", "The top before the deep state isn't on PET-MAD's lowest route, which gave none in DFT, so it may be too high. The search hadn't ended after 54 DFT calculations.", "The top before the deep state has a minimum on its inner side that lies 0.29 eV under that side's state, so the barrier from there is that much higher."]}, "run_times": ["rev-vdW-DF2 single points on a crystal at several volumes in VASP (2 atoms): 486 s on 16 vCPUs (AMD EPYC).", "RPBE single points on a crystal at several volumes in VASP (2 atoms): 38 s on 16 vCPUs (AMD EPYC).", "BEEF-vdW single points on a crystal at several volumes in VASP (2 atoms): 399 s on 16 vCPUs (AMD EPYC).", "r²SCAN+rVV10 single points on a crystal at several volumes in VASP (2 atoms): 128 s on 16 vCPUs (AMD EPYC).", "a search with the learned potential PET-MAD, 8 runs (96 to 100 atoms): 23 to 8,108 s each on 16 vCPUs (AMD EPYC, Intel Xeon).", "rev-vdW-DF2 relaxation of a slab in VASP, with the learned potential PET-MAD choosing the steps, 14 runs (96 to 100 atoms): 1,422 to 11,078 s each on 16 vCPUs (AMD EPYC, Intel Xeon).", "rev-vdW-DF2 single point on a slab in VASP, with Bader's charges by critic2, 7 runs (96 to 100 atoms): 1,221 to 1,735 s each on 16 vCPUs (AMD EPYC, Intel Xeon).", "RPBE, BEEF-vdW and r²SCAN+rVV10 single points on a slab in VASP, 4 runs (96 to 100 atoms): 3,913 to 6,830 s each on 16 vCPUs (AMD EPYC, Intel Xeon).", "rev-vdW-DF2 test for spin in VASP (96 atoms): 16,120 s on 16 vCPUs (AMD EPYC).", "rev-vdW-DF2 test for spin, force constants of a guest, and single point without it in VASP, 4 runs (100 atoms): 6,568 to 10,987 s each on 16 vCPUs (Intel Xeon).", "rev-vdW-DF2 search for a saddle in VASP, with the learned potential PET-MAD choosing the steps, 3 runs (100 atoms): 2,649 to 6,225 s each on 16 vCPUs (AMD EPYC, Intel Xeon).", "rev-vdW-DF2 relaxations from a saddle's two sides in VASP, with the learned potential PET-MAD choosing the steps, 2 runs (100 atoms): 9,460 to 10,594 s each on 16 vCPUs (AMD EPYC, Intel Xeon).", "rev-vdW-DF2 band between two minima in VASP, with the learned potential PET-MAD choosing the steps (100 atoms): 29,188 s on 32 vCPUs (Intel Xeon).", "rev-vdW-DF2 relaxation of a molecule, and its single points in four functionals, in VASP, 2 runs (2 atoms): 132 to 278 s each on 16 vCPUs (AMD EPYC, Intel Xeon)."]}